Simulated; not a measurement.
{"formula": "LaTaO4", "space_group": "Cmc2_1", "property": "core-level shift in X-ray photoemission", "of": {"line": "O 1s", "reference": "IrO₂, in space group 136"}, "method": {"name": "r²SCAN without spin–orbit coupling, with a core electron taken out of one atom in a supercell of 72 atoms, and the valence electrons relaxed (ΔSCF). Our own script subtracts the reference crystal's result", "program": "VASP 6.6.1, with our DFT code and pydefect 0.10.1 for a charged supercell's images", "known_error": "In our tests on 16 lines of oxides with a gap, 11 shifts were 0.4 to 1.5 eV above the measured ones, by 1.1 on average, and the others, which were Ti's and those of the narrow-gap Bi₂O₂Se, were up to 0.8 below them."}, "notes": ["The hole leaves the supercell charged. The screening part includes a correction of +0.45 eV for its periodic images, with the electrons' permittivity of 4.6 to 4.9 that our DFT code gives in r²SCAN.", "Counted from the valence band's top, as the known error's measurements of such crystals are too, a shift tells as much of that top as of the atom's charge. Counted from the Fermi level, as most spectra are, the line would lie higher by up to that top's real distance from the conduction band. The top is r²SCAN's, whose error differs between kinds of state, so a small shift between two crystals with unlike tops may be the functional's.", "The sites of O are numbered as the structure lists them, and a value without a site is the mean over its atoms.", "A positive shift is a higher binding energy than the reference's. The initial-state part is from the level's depth in the ground state, and the screening part is positive where the hole is screened less well than in the reference. Satellites, vibrations and surfaces are left out.", "The level's depth is from the crystal's own cell, and the screening part from two runs of the supercell with the same settings, with the hole and without. There the hole's atom is a species of its own, and the others may have softer PAW files.", "The reference was calculated at its measured structure.", "The remaining notes are on the crystal's structure and ground state.", "In a wide-gap oxide of Ti, V, Nb, Ta, Mo or W, the gap in r²SCAN is typically 0 to 15% below the measured edge of absorption, by our tests."], "values": {"binding_energy_from_the_valence_band_top_eV": 527.71, "binding_energy_shift_eV": -2.29, "initial_state_part_eV": -3.7, "screening_part_eV": 1.41, "binding_energy_from_the_valence_band_top_by_site_eV": {"O1": 527.93, "O2": 527.37, "O3": 527.75, "O4": 527.78}, "binding_energy_shift_by_site_eV": {"O1": -2.07, "O2": -2.63, "O3": -2.25, "O4": -2.22}, "initial_state_part_by_site_eV": {"O1": -3.49, "O2": -4.04, "O3": -3.63, "O4": -3.63}, "screening_part_by_site_eV": {"O1": 1.43, "O2": 1.42, "O3": 1.38, "O4": 1.41}, "counted_from": "the valence band's top", "reference_counted_from": "the Fermi level"}, "structure": {"cell": {"a": 3.952, "b": 14.707, "c": 5.649}, "sites": [["La", "4a", 0, 0.1712, 0], ["Ta", "4a", 0, 0.4148, 0.0473], ["O", "4a", 0, 0.0865, 0.5801], ["O", "4a", 0, 0.301, 0.2536], ["O", "4a", 0, 0.3367, 0.7804], ["O", "4a", 0, 0.4692, 0.3901]], "relaxed_in": "r²SCAN", "starting_structure": "a measured one from the Crystallography Open Database"}, "ground_state": {"method": "r²SCAN", "program": "our DFT code", "energy_above_hull_meV_per_atom": 0, "magnetic_order": "none"}, "run_times": {"this_property": ["Our DFT code, r²SCAN DFPT permittivity and Born charges with their ground state (12 atoms, 48 k-points, 48-point k-mesh for the density and further k-points of its own for the field's response): 10 s on 16 vCPUs (AMD EPYC).", "pydefect, image-charge correction: 2 s on 4 vCPUs (AMD EPYC).", "Its runs, timed or not, include those on its reference."]}}